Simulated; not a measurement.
{"formula": "C12H28O4P2Se4", "space_group": "P-1", "property": "band gap", "method": {"name": "HSE06, without phonons or spin–orbit coupling, but for the values that name the coupling", "program": "dft", "known_error": ""}, "notes": ["Coordinates of k are in the reciprocal axes of the conventional cell."], "values": {"band_gap_eV": 3.33, "gap_type": "indirect, but nearly direct", "valence_top_at": "Γ", "conduction_bottom_at": "zone-boundary point k = (0, 0, 0.5)", "least_direct_gap_eV": 3.34, "least_direct_gap_at": "Γ", "band_gap_with_spin_orbit_eV": 3.31}, "structure": {"cell": {"a": 8.213, "b": 8.388, "c": 8.487, "alpha": 98.19, "beta": 112.22, "gamma": 93.13}, "sites": [["C", "2i", 0.1198, 0.0203, 0.3782], ["C", "2i", 0.1239, 0.4297, 0.8197], ["C", "2i", 0.2175, 0.6213, 0.6558], ["C", "2i", 0.2447, 0.217, 0.2413], ["C", "2i", 0.2481, 0.0528, 0.2946], ["C", "2i", 0.2423, 0.5782, 0.8295], ["H", "2i", -0.015, 0.0319, 0.2912], ["H", "2i", -0.0154, 0.4454, 0.7531], ["H", "2i", 0.0812, 0.6453, 0.5888], ["H", "2i", 0.1136, 0.2271, 0.1464], ["H", "2i", 0.1251, 0.8991, 0.4113], ["H", "2i", 0.1552, 0.1088, 0.4969], ["H", "2i", 0.1452, 0.4059, 0.9486], ["H", "2i", 0.1542, 0.3245, 0.7483], ["H", "2i", 0.245, 0.5204, 0.5767], ["H", "2i", 0.2746, 0.3113, 0.3543], ["H", "2i", 0.3069, 0.7281, 0.6694], ["H", "2i", 0.3431, 0.2375, 0.1865], ["H", "2i", 0.3824, 0.0365, 0.3795], ["H", "2i", 0.3815, 0.5651, 0.9021], ["P", "2i", 0.3187, 0.8, 0.1142], ["O", "2i", 0.1948, 0.9308, 0.1352], ["O", "2i", 0.1952, 0.7172, 0.9241], ["Se", "2i", 0.4133, 0.6564, 0.3032], ["Se", "2i", 0.4349, 0.0783, 0.8872]], "relaxed_in": "r²SCAN+rVV10", "starting_structure": "a measured one from the Crystallography Open Database"}, "ground_state": {"method": "r²SCAN+rVV10", "program": "dft", "energy_above_hull_meV_per_atom": 81, "band_gap_eV": 2.57, "magnetic_order": "none"}, "notes_on_the_results": {"notes": ["The gap with spin–orbit coupling is HSE06's, less the 0.02 eV that the coupling takes from the gap in r²SCAN on this structure."]}, "run_times": {"this_property": ["HSE06 single point with band energies (50 atoms, 3×3×3 k-mesh, bands at 9 k-points): 80 s on 32 vCPUs (Intel Xeon).", "r²SCAN single point, 2 runs (50 atoms): 11 s (3×3×3 k-mesh) and 46 s (96 k-points) on 16 vCPUs (Intel Xeon).", "r²SCAN single point with band energies, 3 runs (50 atoms, 3×3×3 k-mesh): from 15 s (bands at 15 k-points) to 36 s (bands at 106 k-points) on 16 vCPUs, summing to 68 s.", "r²SCAN+SOC single point with band energies (50 atoms, 3×3×3 k-mesh, with a search for the band edges over many further k-points): 39 s on 16 vCPUs (Intel Xeon).", "Together these used 86 vCPU-minutes.", "Of these, the runs added for a study of the band edges with spin–orbit coupling (methods run: r²SCAN, r²SCAN+SOC) used 44 vCPU-minutes.", "A calculation may also rest on runs that weren't added for it."]}}